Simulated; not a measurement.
{"formula": "ZrNi3Ga2", "space_group": "P6_3/mmc", "property": "magnetic ground state among collinear orders", "method": {"name": "r²SCAN", "program": "dft", "known_error": "On metals of V to Ni other than oxides and halides in our tests, it told rightly whether a magnet has a net moment or is an antiferromagnet in 82 of 96, made strong magnets' net moments 14% too large on average, and gave moments to 13 of 22 that have no magnetic order. Its competing phases and elements may have used any of our builds. Put on one zero, their energies agreed within 0.13 meV per atom in nine of ten, but about one magnetic run in fifty ended in another state."}, "notes": ["The moments are spins alone, and a site's is that within a sphere whose radius is about 0.4 of its atom's shortest bond.", "A label such as Ni1 counts that element's sites, in the structure's order.", "Plain r²SCAN's moments in the antiferromagnetic metals that we tested were about right where the measured ones are large, but 1 to 2 μB too high where those are about 2 μB or less. Plain r²SCAN also gives moments, small or large, to many metals that have no magnetic order."], "caution": "Some of these results are doubtful; see the notes after them.", "values": {"magnetic_order": "antiferromagnetic", "kind_of_order_is_decided_in_this_method": false, "net_moment_μB_per_formula_unit": 0.0, "site_moments_μB": {"Ni1": [0.24, -0.24], "Ni2": [0.14, -0.14]}, "list_of_orders": [{"order": "the ground state's order (spins opposed in all of the Ni1–Ni1 pairs at 5.75 Å)", "energy_meV_per_magnetic_atom": -1.0}, {"order": "no moments", "energy_meV_per_magnetic_atom": 0}]}, "structure": {"cell": {"a": 4.044, "c": 11.487}, "sites": [["Zr", "2b", 0, 0, 0.25], ["Ni", "2a", 0, 0, 0], ["Ni", "4f", "1/3", "2/3", 0.1334], ["Ga", "4f", "1/3", "2/3", 0.5815]], "relaxed_in": "r²SCAN", "starting_structure": "a calculated one from the Open Quantum Materials Database"}, "ground_state": {"method": "r²SCAN", "program": "dft", "energy_above_hull_meV_per_atom": 1}, "notes_on_the_results": {"notes": ["By their coarse meshes of k-points, the list's energies can be several meV off.", "The magnetic order is undecided, since the lowest states are too close to rank with confidence. The values are for one of them. Spins are opposed in all of the Ni2–Ni2 pairs at 2.68 Å and in none of the Ni1–Ni2 pairs at 2.79 Å. The spins form (001) layers 1.5 to 2.7 Å apart, three up and three down. Only some starts reach its moments, and DFT often gives such a metal moments that the real one lacks, so this one's may not be real.", "This is the lowest state found from eight collinear starts. The list's distances and energies, per Ni, are from rougher runs with fewer k-points, on the structure relaxed from parallel spins. With the two compared states relaxed and with the full k-points, this state lies 2.0 meV per Ni below the state without moments."]}}